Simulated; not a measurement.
{"formula": "Pd(BF4)F", "space_group": "P4/n", "property": "phonon spectrum", "method": {"name": "harmonic phonons by finite displacements in r²SCAN", "program": "The DFT code for the forces and phonopy 4.13 for the interpolation, with our own scripts for the force constants and sums", "known_error": "In our tests of r²SCAN on magnetic insulators, mostly with a U, the highest optical frequency at Γ, without any longitudinal shift, was typically 1% from the measured one and at worst 35% (17 crystals), and the entropy, which lacks the spins' part, up to 22% too low (4)."}, "notes": ["The force constants are from frozen waves at 8 distinct wavevectors, on a superlattice that is at least 8 Å across.", "Its magnetic state has less symmetry than its space group, as has any distortion that comes with it, which can split modes, and where it makes two kinds of one named point, the softer is listed.", "The LO–TO splitting is from Born charges and ε∞ found by perturbation theory with PBEsol+U, on the crystal as relaxed in PBEsol+U, with a U of 3.5 eV on Pd, so the longitudinal modes and the highest frequency are less sure than the rest.", "The optical frequencies at Γ are without the shift of the longitudinal modes.", "On a superlattice under 10 Å across the displacements may be off by 5% or more, since it has few of the long waves on which they rest.", "The sums over the modes are given whether or not the crystal survives to each temperature, and leave out anharmonicity, thermal expansion and the spins' part.", "An instability between the calculated wavevectors could be missed, as could a weak one to a uniform strain.", "The Debye temperature is that of a Debye spectrum with the same mean frequency, and can lie far from the usual one, which rests on the sound waves.", "The dispersion's lines are in the reciprocal axes of the conventional cell, and run from Γ up to the wave that doubles the primitive cell. A point with * is interpolated, which is least sure for the lowest branches, and can make a real mode imaginary. At ζ = 0 the longitudinal modes have their shift for that direction. On a superlattice under 10 Å across, a low mode with * can be off by half or more, as one was in our test of HfVGe. The moments make some equivalent directions unlike. Each line is only one of those, and its indices don't say which.", "The remaining notes are on the crystal's structure and ground state.", "r²SCAN can choose the wrong magnetic order, or give one to a crystal that really has none."], "caution": "The crystal's structure or ground state is in some doubt; see the notes after the results.", "values": {"has_imaginary_modes": false, "highest_frequency_cm-1": 1135, "optical_frequencies_at_gamma_cm-1": [63, 64, 71, 90, 103, 103, 110, 112, 112, 140, 145, 168, 168, 170, 170, 239, 239, 239, 239, 363, 366, 374, 380, 519, 519, 520, 520, 521, 521, 532, 544, 779, 782, 995, 1016, 1016, 1035, 1048, 1048], "highest_longitudinal_frequency_at_gamma_cm-1": 1128, "frequencies_at_zone_boundary_cm-1": {"X": [39, 39, 42, 42, 90, 90, 95, 95, 100, 100, 117, 117, 146, 146, 168, 168, 203, 203, 226, 226, 240, 240, 367, 367, 379, 379, 518, 518, 520, 520, 523, 523, 538, 538, 780, 780, 999, 999, 1033, 1033, 1107, 1107], "M": [52, 52, 62, 62, 84, 84, 97, 97, 112, 112, 116, 116, 150, 150, 173, 173, 207, 207, 218, 218, 238, 238, 368, 368, 381, 381, 518, 518, 520, 520, 525, 525, 536, 536, 780, 780, 993, 993, 1021, 1021, 1135, 1135], "Z": [56, 56, 80, 80, 91, 91, 91, 91, 108, 110, 110, 115, 120, 120, 146, 149, 236, 236, 240, 240, 243, 245, 357, 358, 362, 364, 481, 488, 522, 522, 522, 522, 538, 547, 778, 781, 1011, 1011, 1028, 1028, 1031, 1085], "R": [71, 71, 76, 76, 90, 90, 94, 94, 108, 108, 113, 113, 127, 127, 181, 181, 210, 210, 238, 238, 245, 245, 360, 360, 363, 363, 483, 483, 522, 522, 524, 524, 543, 543, 779, 779, 1020, 1020, 1028, 1028, 1054, 1054], "A": [73, 73, 80, 80, 84, 84, 94, 95, 113, 113, 126, 126, 138, 138, 197, 197, 204, 204, 216, 216, 246, 246, 361, 361, 365, 365, 483, 483, 521, 521, 526, 526, 542, 542, 778, 778, 1013, 1014, 1036, 1036, 1056, 1056]}, "dispersion_cm-1": {"(ζ, 0, 0)": {"ζ = 0": [0, 0, 0, 63, 64, 71, 90, 103, 106, 109, 112, 112, 140, 145, 169, 170, 170, 176, 239, 239, 239, 280, 363, 366, 374, 380, 519, 519, 520, 521, 521, 523, 532, 544, 779, 782, 995, 1016, 1035, 1048, 1048, 1128], "ζ = 1/4*": [19, 19, 55, 58, 67, 86, 86, 101, 102, 107, 113, 116, 142, 147, 168, 169, 181, 184, 233, 239, 239, 262, 364, 367, 376, 380, 518, 519, 521, 521, 521, 522, 535, 542, 779, 782, 994, 1016, 1022, 1044, 1075, 1125], "ζ = 1/2": [39, 39, 42, 42, 90, 90, 95, 95, 100, 100, 117, 117, 146, 146, 168, 168, 203, 203, 226, 226, 240, 240, 367, 367, 379, 379, 518, 518, 520, 520, 523, 523, 538, 538, 780, 780, 999, 999, 1033, 1033, 1107, 1107]}, "(ζ, ζ, 0)": {"ζ = 0": [0, 0, 0, 63, 64, 71, 90, 103, 106, 109, 112, 112, 140, 145, 169, 170, 170, 176, 239, 239, 239, 280, 363, 366, 374, 380, 519, 519, 520, 521, 521, 523, 532, 544, 779, 782, 995, 1016, 1035, 1048, 1048, 1128], "ζ = 1/4*": [27, 54, 60, 66, 72, 78, 88, 96, 106, 109, 114, 115, 144, 148, 169, 171, 185, 191, 225, 231, 237, 264, 365, 368, 377, 381, 518, 518, 521, 521, 523, 523, 533, 540, 779, 781, 989, 1009, 1024, 1035, 1095, 1130], "ζ = 1/2": [52, 52, 62, 62, 84, 84, 97, 97, 112, 112, 116, 116, 150, 150, 173, 173, 207, 207, 218, 218, 238, 238, 368, 368, 381, 381, 518, 518, 520, 520, 525, 525, 536, 536, 780, 780, 993, 993, 1021, 1021, 1135, 1135]}, "(0, 0, ζ)": {"ζ = 0": [0, 0, 0, 63, 64, 71, 90, 103, 103, 111, 112, 112, 140, 145, 168, 169, 170, 170, 239, 239, 239, 239, 363, 366, 374, 380, 519, 520, 520, 521, 521, 532, 543, 573, 779, 782, 995, 1016, 1016, 1048, 1048, 1072], "ζ = 1/4*": [30, 30, 70, 70, 85, 94, 95, 103, 107, 107, 142, 142, 143, 148, 148, 148, 164, 175, 238, 238, 240, 240, 360, 363, 367, 370, 500, 521, 521, 522, 522, 536, 537, 552, 778, 782, 1013, 1014, 1014, 1035, 1035, 1078], "ζ = 1/2": [56, 56, 80, 80, 91, 91, 91, 91, 108, 110, 110, 115, 120, 120, 146, 149, 236, 236, 240, 240, 243, 245, 357, 358, 362, 364, 481, 488, 522, 522, 522, 522, 538, 547, 778, 781, 1011, 1011, 1028, 1028, 1031, 1085]}}, "density_of_states": {"bin_width_cm-1": 100, "percent_of_modes": [18, 23, 12, 10, 2, 17, 0, 5, 0, 1, 13, 1]}, "mean_frequency_cm-1": 392, "mean_frequency_by_element_cm-1": {"Pd": 158, "B": 889, "F": 340}, "debye_temperature_of_the_mean_frequency_K": 753, "widest_gap_cm-1": 207, "branch_groups": [{"branches": 22, "range_cm-1": [0, 280], "kinetic_energy_percent": {"F": 71, "Pd": 26}}, {"branches": 4, "range_cm-1": [357, 381], "kinetic_energy_percent": {"F": 98}}, {"branches": 8, "range_cm-1": [481, 573], "kinetic_energy_percent": {"F": 92}}, {"branches": 2, "range_cm-1": [778, 782], "kinetic_energy_percent": {"F": 100}}, {"branches": 6, "range_cm-1": [989, 1135], "kinetic_energy_percent": {"B": 80, "F": 20}}], "zero_point_energy_meV_per_atom": 73.0, "vibrational_free_energy_meV_per_atom": {"50 K": 73, "100 K": 70, "200 K": 57, "298 K": 37, "600 K": -59, "1000 K": -241}, "vibrational_entropy_J_per_K_mol_atoms": {"50 K": 2.6, "100 K": 7.7, "200 K": 16.4, "298 K": 23.1, "600 K": 37.4, "1000 K": 49.3}, "isochoric_heat_capacity_J_per_K_mol_atoms": {"50 K": 5.0, "100 K": 9.9, "200 K": 15.2, "298 K": 18.2, "600 K": 22.4, "1000 K": 23.9}, "isochoric_specific_heat_at_298_K_J_per_g_K": 0.602, "mean_on_site_force_constant_N_per_m": {"Pd": 220, "B": 566, "F": 200}, "rms_displacement_along_one_axis_at_298_K_Å": {"Pd": 0.095, "B": 0.116, "F": 0.144}, "rms_displacement_along_one_axis_at_0_K_Å": {"Pd": 0.038, "B": 0.058, "F": 0.07}, "rms_displacement_by_axis_at_298_K_Å": {"Pd": {"c": 0.082, "perpendicular to c": 0.101}, "B": {"c": 0.129, "perpendicular to c": 0.108}, "F": {"c": 0.142, "perpendicular to c": 0.146}}}, "structure": {"origin_choice": 2, "cell": {"a": 6.504, "c": 4.145}, "sites": [["Pd", "2c", 0.25, 0.25, 0.183], ["B", "2a", 0.25, 0.75, 0], ["F", "2c", 0.25, 0.25, 0.6833], ["F", "8g", 0.0876, 0.6827, 0.8041]], "relaxed_in": "r²SCAN", "starting_structure": "a calculated one, made by putting other elements into a structure from the Materials Project or the Crystallography Open Database and relaxing it with the learned potential PET-OMat"}, "ground_state": {"method": "r²SCAN", "program": "dft", "energy_above_hull_meV_per_atom": 0, "magnetic_order": "antiferromagnetic"}, "notes_on_the_results": {"notes": ["The zone's boundary is listed only where a wave doubles the cell. The softest mode there has 49% of its kinetic energy on F and 46% on Pd.", "The forces are those of its calculated antiferromagnetic order at 0 K.", "The remaining notes are on the crystal's structure and ground state.", "Without a U, the gap in r²SCAN of a compound with moments on an open d shell can be several times too narrow."]}, "run_times": {"this_property": ["r²SCAN single point, 103 runs (spin-polarised): from 14 s (28 atoms, 4×4×4 k-mesh) to 39 s (56 atoms, 32 k-points) on 16 vCPUs (AMD EPYC), summing to 47 min.", "PBEsol+U single point (28 atoms, 3×3×3 k-mesh, spin-polarised): 13 s on 4 vCPUs (AMD EPYC).", "PBEsol+U single point (28 atoms, 96 k-points, spin-polarised): 12 s on 16 vCPUs (AMD EPYC).", "PBEsol+U relaxation (28 atoms, 3×3×3 k-mesh, spin-polarised, 7 steps): 13 s on 16 vCPUs (AMD EPYC).", "PBEsol+U single point with band energies, 2 runs (28 atoms, 96 k-points, spin-polarised): 21 s (bands at 44 k-points) and 25 s (bands at 77 k-points) on 16 vCPUs (AMD EPYC).", "PBEsol+U DFPT permittivity and Born charges with their ground state (28 atoms, 45 k-points, further k-points of its own for the field's response, spin-polarised): 96 s on 16 vCPUs (AMD EPYC).", "phonopy, phonon spectrum and thermal properties from given force constants (14 atoms): 9 s on 4 vCPUs (Intel Xeon).", "phonopy, phonon density of states from given force constants (14 atoms): 5 s on 4 vCPUs (Intel Xeon).", "phonopy, phonon dispersion from given force constants (14 atoms): 2 s on 4 vCPUs (Intel Xeon).", "Together these used 13 vCPU-hours."]}}